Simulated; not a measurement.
{"formula": "RbSr2F6", "space_group": "Fmmm", "property": "relaxed structure and formation energy", "method": {"name": "r²SCAN", "program": "dft", "known_error": "On oxides and halides in our tests, it missed measured formation enthalpies by 0.07 eV per atom and volumes by 1% on average. Its competing phases and elements may have used any of our builds. Put on one zero, their energies agreed within 0.13 meV per atom in nine of ten, but about one magnetic run in fifty ended in another state."}, "notes": ["A learned potential took the relaxation's first steps, and DFT finished it. No distortion of lower symmetry was looked for, except any that an order of spins or orbitals brings, so the crystal may be unstable against one.", "The hull is built from a list of measured and predicted phases of these elements, in the same method. Most of those were relaxed by a learned potential and then loosely by DFT, which in a few left the potential's cell as it was.", "The states at the Fermi level are averaged over about 0.1 eV.", "A label such as F1 counts that element's sites, in the structure's order.", "The formation energy is relative to bcc Rb, fcc Sr (ferromagnetic in r²SCAN, unlike the real metal; the moments lower that metal by about 8 meV per Sr atom) and F₂ molecules.", "Our list of phases has no other structure of this formula, so none was compared.", "r²SCAN can give a metal moments that are too large, or that the real one lacks, and can choose the wrong order."], "caution": "Some of these results are doubtful; see the notes after them.", "values": {"formation_energy_eV_per_atom": -3.421, "energy_above_hull_meV_per_atom": 85, "cohesive_energy_eV_per_atom": 4.49, "band_gap_eV": 0.0, "states_at_fermi_level_per_eV_per_atom": 0.25, "unenhanced_sommerfeld_coefficient_mJ_per_K2_per_mol_of_atoms": 0.6, "density_g_per_cm3": 3.86, "volume_Å3_per_atom": 17.91, "magnetic_order": "ferromagnetic", "kind_of_order_is_decided_in_this_method": false, "net_moment_μB_per_formula_unit": 1.0, "dimensions_of_bonding": 3, "is_polar": false, "nearest_neighbours_Å": {"Sr–F": 2.5, "Rb–F": 2.82}, "neighbours": {"Rb": "8 F at 2.82 Å [distorted RbF₈ cube]", "Sr": "8 F (4 at 2.50 and 4 at 2.51 Å) [SrF₈ cube]", "F1": "4 Sr at 2.51 Å", "F2": "2 Sr at 2.50 Å (110° apart) and 2 Rb at 2.82 Å"}, "lowest_mixture_of_other_formulas": [{"formula": "SrF2", "space_group": "Fm-3m", "share_of_atoms": 0.667, "formation_energy_eV_per_atom": -4.24, "structure_is_from": "the Materials Project"}, {"formula": "RbF2", "space_group": "I4/mmm", "share_of_atoms": 0.333, "formation_energy_eV_per_atom": -2.038, "structure_is_from": "Alexandria"}], "energy_above_that_mixture_meV_per_atom": 85}, "structure": {"cell": {"a": 5.508, "b": 6.051, "c": 19.339}, "sites": [["Rb", "4a", 0, 0, 0], ["Sr", "8i", 0, 0, 0.325], ["F", "8f", 0.25, 0.25, 0.25], ["F", "16j", 0.25, 0.25, 0.1006]], "relaxed_in": "r²SCAN", "before_relaxation": {"source": "a calculated one from the Alexandria database", "space_group": "I4/mmm", "cell": {"a": 4.155, "c": 19.529}, "sites": [["Rb", "2a", 0, 0, 0], ["Sr", "4e", 0, 0, 0.3256], ["F", "4d", 0, 0.5, 0.25], ["F", "8g", 0, 0.5, 0.1008]]}}, "notes_on_the_results": {"notes": ["The crystal's relaxation began in space group I4/mmm with 9 atoms in the primitive cell, and didn't keep that symmetry.", "Through its 8 F, Sr shares edges with 8 Sr. That count leaves out Rb.", "The magnetic order is undecided, since the lowest states are too close to rank with confidence.", "Its electrons could fill whole bands, but these overlap the next by at least 0.74 eV. The crystal's carriers and moments are those of holes in its anions' p bands. A functional without exact exchange spreads such holes too far, and so can a hybrid on the same symmetric structure. A real crystal would probably trap them, on single anions or in bonds between two, and not be a magnetic metal."]}, "run_times": {"relaxation_and_ground_state": ["The learned potential PET-MAD, first guess at the structure, which DFT may not use (9 atoms): 18 s on 4 vCPUs (AMD EPYC).", "r²SCAN single point, 20 runs: from 7 s (9 atoms, 100 k-points, light settings) to 78 s (18 atoms, 64 k-points, spin-polarised, light settings) on 4 vCPUs (Intel Xeon), summing to 6.5 min.", "r²SCAN single point, 5 runs (spin-polarised): from 12 s to 38 s (both of those: 18 atoms, 288 k-points) on 16 vCPUs, summing to 97 s.", "r²SCAN relaxation, 3 runs (spin-polarised): from 7 s (9 atoms, 243 k-points, 8 steps) to 32 s (18 atoms, 128 k-points, 6 steps) on 16 vCPUs, summing to 60 s.", "r²SCAN single point with band energies, 2 runs (9 atoms, 576 k-points, spin-polarised): 13 s (bands at 28 k-points) and 29 s (bands at 253 k-points) on 16 vCPUs (Intel Xeon).", "Together these used 80 vCPU-minutes."]}}